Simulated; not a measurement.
{"formula": "La4Ni3O10", "space_group": "Cmce", "property": "the elastic constants, and the bulk, shear and Young's moduli, in HSE06+D3", "method": {"name": "small strains in HSE06, starting from the crystal as relaxed in HSE06+D3", "program": "dft", "run_in": "HSE06+D3", "as_run": ["There are no elastic constants in HSE06+D3. A strained cell's energy doesn't fit a stress that is linear in the strain, as happens near an instability. That was in r²SCAN+rVV10 at HSE06+D3's lattice, where the cells are first relaxed, so none was run in HSE06+D3."], "in_general": "The crystal is relaxed in HSE06, with D3 dispersion if its ground state is in HSE06+D3 or has layers, chains or molecules, and strained slightly along each independent direction, in its magnetic order. Each cell's atoms are relaxed on a coarse k-mesh, and r²SCAN's change of stress on a fine one corrects for that, except in magnetic, correlated or nearly gapless insulators. The moduli are Hill's means at 0 K. The DFT code relaxes the crystal and each strained cell's atoms, and gives the stresses. Our own scripts combine them and fit the constants."}, "values": {"bulk_modulus_in_HSE06+D3_in_GPa": null, "shear_modulus_in_HSE06+D3_in_GPa": null, "Young's_modulus_in_HSE06+D3_in_GPa": null}, "structure": {"cell": {"a": 5.353, "b": 27.558, "c": 5.449}, "sites": [["La", "8f", 0, 0.0681, 0.4985], ["La", "8f", 0, 0.1987, 0.4899], ["Ni", "4a", 0, 0, 0], ["Ni", "8f", 0, 0.1388, 0.9986], ["O", "8e", 0.25, 0.0101, 0.25], ["O", "8e", 0.25, 0.1321, 0.25], ["O", "8e", 0.25, 0.3544, 0.25], ["O", "8f", 0, 0.066, 0.9373], ["O", "8f", 0, 0.2168, 0.0427]], "relaxed_in": "HSE06+D3", "starting_structure": "a measured one from the Crystallography Open Database"}, "notes_on_the_results": {"notes": ["There are no elastic constants in HSE06+D3. A strained cell's energy doesn't fit a stress that is linear in the strain, as happens near an instability. That was in r²SCAN+rVV10 at HSE06+D3's lattice, where the cells are first relaxed, so none was run in HSE06+D3."]}, "run_times": {"this_calculation": ["r²SCAN+rVV10 relaxation in a fixed cell for the elastic constants, 7 runs (34 atoms, 9×9×9 k-mesh, spin-polarised): from 19 min (8 steps) to 94 min (10 steps) on 16 vCPUs, summing to 5.4 h."]}}